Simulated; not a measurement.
{"formula": "IrSe2", "space_group": "Pnma", "property": "an insulator's gap by self-consistent GW, with excitons in the screening", "method": {"name": "QSGW with the vertex, starting from the crystal as relaxed in HSE06", "program": "VASP 6.6.1; our DFT code", "as_run": ["QSGW with the vertex, by VASP on top of our DFT code's G₀W₀, on the structure that HSE06 relaxed in our DFT code, without spin–orbit coupling or phonons. Starting from HSE06, the levels and orbitals are iterated in both G and the screening, first plainly and then with the attraction between electrons and holes in the screening."], "by_quantity": ["band gap, least direct gap: QSGW with the vertex"], "in_general": "Quasiparticle self-consistent GW, with a vertex that adds the attraction between electrons and holes to its screening, and so removes most of plain QSGW's excess. A like method missed measured gaps by 0.3 eV on average over 101 crystals (Großmann and colleagues, 2025). Spin–orbit coupling and phonons, which both narrow gaps, are left out. Our DFT code calculates the first step and VASP the further cycles. Our own scripts extrapolate the first step in plane waves and k-points, add the cycles' change, corrected for their coarse mesh, and interpolate onto denser bands."}, "notes": ["The attraction between electrons and holes makes the electrons screen more strongly, and that is what narrows the gap."], "values": {"band_gap_by_QSGW_with_the_vertex_in_eV": 0.7, "least_direct_gap_by_QSGW_with_the_vertex_in_eV": 1.18}, "structure": {"cell": {"a": 20.941, "b": 3.753, "c": 5.947}, "sites": [["Ir", "4c", 0.0766, 0.25, 0.0692], ["Ir", "4c", 0.3044, 0.25, 0.0552], ["Se", "4c", 0.1226, 0.25, 0.4515], ["Se", "4c", 0.263, 0.25, 0.6765], ["Se", "4c", 0.3601, 0.25, 0.4271], ["Se", "4c", 0.4905, 0.25, 0.7224]], "relaxed_in": "HSE06", "starting_structure": "a measured one from the Crystallography Open Database"}, "notes_on_the_results": {"notes": ["QSGW with the vertex, by VASP on top of our DFT code's G₀W₀, on the structure that HSE06 relaxed in our DFT code, without spin–orbit coupling or phonons. Starting from HSE06, the levels and orbitals are iterated in both G and the screening, first plainly and then with the attraction between electrons and holes in the screening.", "Band gap by QSGW with the vertex: 0.70 eV, indirect, from a point near k = (0, 0.14, 0.09) to the zone-boundary point k = (0, 0.5, 0.5). The least direct gap is 1.18 eV, at a point near k = (0, 0, 0.1). Here k is in the reciprocal axes of the conventional cell.", "Between the two edge states HSE06 gives a gap of 0.78 eV, one step of GW from it gives 0.85, QSGW gives 0.75 and QSGW with the vertex gives 0.70.", "Spin–orbit coupling changes r²SCAN's gap by under 0.02 eV, which isn't included."], "on_the_method": {"caveats": ["The vertex's step is from 4 k-points, with 84 filled bands and 29 empty ones. The numerical error is about ±0.25 eV, its largest part from the wide broadening with which the cycles were run."], "uncertainty_of_the_calculation": {"band gap": "0.25 eV"}}}, "run_times": {"this_calculation": ["Our DFT code, G₀W₀@HSE06 quasiparticle energies with their ground state, 3 runs (24 atoms): from 52 s (2 k-points, 1,394 bands, 105 eV screening cutoff) to 2.7 min (2 k-points, 2,501 bands, 165 eV screening cutoff) on 16 vCPUs (AMD EPYC), summing to 4.8 min.", "Our DFT code, G₀W₀@HSE06 quasiparticle energies with their ground state, 2 runs (24 atoms): 1.7 min (18 k-points, 1,257 bands, 100 eV screening cutoff) and 5.7 min (2 k-points, 4,701 bands, 260 eV screening cutoff) on 60 vCPUs (AMD EPYC).", "Our DFT code, G₀W₀@HSE06 quasiparticle energies with their ground state (24 atoms, 2 k-points, 1,257 bands, 100 eV screening cutoff): 2.5 min on 4 vCPUs (AMD EPYC).", "Our DFT code, r²SCAN single point with band energies, 3 runs (24 atoms, 48 k-points): from 26 s (bands at 7 k-points) to 52 s (bands at 1 k-point) on 4 vCPUs, summing to 2.0 min.", "Our DFT code, r²SCAN single point with band energies, 3 runs (24 atoms, 48 k-points): from 14 s (bands at 25 k-points) to 76 s (bands at 83 k-points) on 16 vCPUs, summing to 1.9 min.", "Our DFT code, r²SCAN single point, 2 runs (24 atoms): 27 s (20 k-points) and 70 s (80 k-points) on 4 vCPUs (Intel Xeon).", "Our DFT code, r²SCAN+SOC single point with band energies (24 atoms, 36 k-points, with a search for the band edges over many further k-points): 76 s on 16 vCPUs (Intel Xeon)."]}}